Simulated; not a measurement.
{"formula": "Cs3PtO2", "space_group": "Pnnm", "property": "magnetic ordering temperature, exchange couplings and magnons", "method": {"name": "r²SCAN+rVV10 fit to collinear orders' energies, with a classical Monte Carlo", "program": "The DFT code and UppASD 6.0.2", "known_error": "On insulators in our tests, it came within a quarter of the measured ordering temperature for 8 of 17, and was mostly too high."}, "notes": ["These values belong to the calculated collinear order, which may well not be the real one, and another order would have others.", "The couplings are from the energies of collinear orders, with the relaxed crystal held. 11 runs were made, in cells of up to 24 atoms. The k-meshes have 32 to 60 points.", "The Curie–Weiss temperature is much rougher than an ordering temperature, and can have the wrong sign where couplings compete.", "A coupling's neighbours are the number of such pairs that an atom of its first site has, on average.", "With the same couplings, quantum spins S would have mean-field and Curie–Weiss temperatures (S + 1)/S times as large as these classical ones.", "The values leave out spin–orbit coupling.", "The remaining notes are on the crystal's structure and ground state.", "Without a U, the gap in r²SCAN+rVV10 of a compound with moments on an open d shell can be several times too narrow.", "The magnetic orders were compared without spin–orbit coupling, which is strong on Pt, and can change which is lowest.", "r²SCAN+rVV10 can choose the wrong magnetic order, or give one to a crystal that really has none."], "caution": "Some of these results are doubtful; see the notes after them.", "structure": {"cell": {"a": 6.224, "b": 11.477, "c": 4.733}, "sites": [["Cs", "2a", 0, 0, 0], ["Cs", "4g", 0.4173, 0.2291, 0], ["Pt", "2c", 0, 0.5, 0], ["O", "4g", 0.2373, 0.609, 0]], "relaxed_in": "r²SCAN+rVV10", "starting_structure": "a calculated one from the Open Quantum Materials Database"}, "values": {"neel_temperature_K": 3.1, "mean_field_temperature_K": 6.6, "curie_weiss_temperature_K": 0.24, "model_keeps_the_order": true, "magnon_bandwidth_meV": 4.2, "fastest_magnon_speed_km_per_s": 2.1, "mean_spins_with_what_they_induce_μB": {"Pt": 1.0}, "chief_couplings": [{"pair": "Pt–Pt", "distance_Å": 4.73, "neighbours": 2, "spins": "opposed", "J_meV": -0.56}, {"pair": "Pt–Pt", "distance_Å": 6.22, "neighbours": 2, "spins": "opposed", "J_meV": 0.02}, {"pair": "Pt–Pt", "distance_Å": 6.94, "neighbours": 8, "spins": "half opposed", "J_meV": 0.06}, {"pair": "Pt–Pt", "distance_Å": 7.82, "neighbours": 4, "spins": "parallel", "J_meV": 0.16}]}, "ground_state": {"method": "r²SCAN+rVV10", "program": "dft", "energy_above_hull_meV_per_atom": 0, "magnetic_order": "antiferromagnetic", "kind_of_order_is_decided_in_this_method": false}, "notes_on_the_results": {"notes": ["They are fitted to E = −Σ J e·e over pairs of unit vectors, so a positive J favours parallel spins. There are 4 couplings, out to 7.8 Å, which take in those of longer bonds. The fit misses the energies by 0.00 meV per spin, where those energies span 1.7 meV per spin.", "All of one atom's couplings add up to: Pt +1.70 meV. In such a sum each counts as positive where it favours this order. In the model, parallel spins lie 0.82 meV per spin above this order, with the structure held.", "In the model this order is stable against every small turn, so no spiral, canting or other order lies lower.", "In one direction its order has next to no stiffness, since its layers or chains are hardly coupled or since couplings cancel, and a lone layer or chain of such spins never quite orders. So the Monte Carlo's figure is only an estimate: the temperature at which the order spreads across the finite sample that was simulated, or across one of its layers. Whether and where the real crystal orders would depend on its anisotropy and on quantum fluctuations, which are left out.", "The magnons are from linear spin-wave theory without anisotropy. The lowest branch's long waves travel at up to 1.7 km/s. Another branch, with little or no gap, reaches 2.1 km/s, by the same theory in our own scripts. The second is taken as the magnons' speed.", "The remaining notes are on the crystal's structure and ground state.", "The magnetic order is undecided, since the lowest states are too close to rank with confidence.", "The gap depends on the order: in r²SCAN+rVV10 and on the same k-points, another state, with a net moment of 1.0 μB per formula unit, has a gap that is 0.15 eV narrower."]}, "run_times": {"this_property": ["r²SCAN+rVV10 single point, 10 runs (spin-polarised): from 6 s (12 atoms, 60 k-points) to 34 s (24 atoms, 45 k-points) on 16 vCPUs, summing to 3.5 min.", "r²SCAN+rVV10 single point (12 atoms, 60 k-points, spin-polarised): 39 s on 4 vCPUs (Intel Xeon).", "UppASD, classical Heisenberg Monte Carlo temperature scan with the model's ground state and spin waves (4 spins and 32 couplings per cell, supercells of some thousands of spins): 28 s on 16 vCPUs (Intel Xeon).", "Together these used 66 vCPU-minutes."]}}